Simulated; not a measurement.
{"formula": "Co2FeGe", "space_group": "Fm-3m", "property": "surface energy and work function", "of": {"face": "(1 1 1)", "termination": "half a plane of Ge, with Co at 0.82 Å beneath it as cut"}, "method": {"name": "r²SCAN on a slab", "program": "dft", "known_error": "In our r²SCAN tests on four faces of Fe and Ni, work functions were 0.25 to 1.0 eV too low, and Fe's mean surface energy matched measurement; other magnets' are untested."}, "notes": ["The slab was started in the crystal's magnetic order, and no other was tried at the face.", "The surface stress is rough: in our test on one face of a metal, it went from 0.8 to 1.9 N/m with the mesh and the thickness.", "The moments are sizes, for each element's outermost atoms, however deep those lie. Each is within a sphere whose radius is about 0.4 of its atom's shortest bond, so a change in that bond at the face changes the value by that alone.", "The cut leaves half of one plane on each side, and a face that ends in a whole plane can have very different values.", "The cut breaks 28.4 Co–Ge (2.47 Å), 21.3 Co–Co (2.85 Å), 21.3 Fe–Ge (2.85 Å) and 14.2 Co–Fe (2.47 Å) bonds per nm², for the two new faces together.", "The slab is bare and stoichiometric. A learned potential (PET-OMat) chose its cut and starting positions, from which r²SCAN relaxed it. A reconstruction may have been missed, and no other thickness was tried.", "The remaining notes are on the crystal's structure and ground state.", "r²SCAN can give a metal moments that are too large, or that the real one lacks, and can choose the wrong order."], "structure": {"cell": {"a": 5.703}, "sites": [["Co", "8c", 0.25, 0.25, 0.25], ["Fe", "4a", 0, 0, 0], ["Ge", "4b", 0.5, 0.5, 0.5]], "relaxed_in": "r²SCAN", "starting_structure": "a calculated one from the Materials Project", "slab": {"atoms": 32, "thickness_A": 13.2, "surface_cell": {"a": 4.03, "b": 6.98, "gamma": 90.0}}}, "values": {"surface_energy_J_per_m2": 2.36, "work_function_eV": 4.68, "tensile_surface_stress_averaged_over_directions_N_per_m": 2.6, "outer_atoms_move_out_from_slab_middle_A": {"Ge": -0.14}, "moment_within_spheres_of_topmost_atoms_μB": {"Co": 1.73, "Fe": 3.05}, "their_moment_within_spheres_in_the_crystal_μB": {"Co": 1.54, "Fe": 3.12}}, "ground_state": {"method": "r²SCAN", "program": "dft", "energy_above_hull_meV_per_atom": 0, "magnetic_order": "ferromagnetic"}, "notes_on_the_results": {"notes": ["Another cut of this face gives 2.33 J/m², as the mean of its two sides.", "Another cut of this face gives 2.51 J/m²."]}, "run_times": {"this_property": ["The learned potential PET-OMat, first guess at the structure, which DFT may not use (4 atoms): 8 s on 4 vCPUs (AMD EPYC).", "The learned potential PET-OMat, screening and relaxations of candidate slabs, 3 runs (at most 96 atoms): from 18 s (1 face) to 76 s (7 faces) on 16 vCPUs, summing to 2.1 min.", "r²SCAN relaxation in a fixed cell, 6 runs (spin-polarised, cell with vacuum): from 71 s (16 atoms, 81 k-points, 4 steps) to 16 min (32 atoms, 54 k-points, 5 steps) on 16 vCPUs, summing to 41 min.", "r²SCAN single point, 8 runs (spin-polarised): from 52 s (16 atoms, 196 k-points, cell with vacuum) to 12 min (32 atoms, 112 k-points, cell with vacuum) on 16 vCPUs, summing to 34 min.", "r²SCAN single point, 3 runs (4 atoms, spin-polarised): from 1.9 min (3,920 k-points) to 5.4 min (4,620 k-points) on 4 vCPUs (AMD EPYC), summing to 9.2 min.", "Together these used 21 vCPU-hours.", "These runs were for 6 cuts of its faces together."]}}